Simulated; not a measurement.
{"material": "amorphous Hf₆₂Zr₃₃La₅ oxide", "nominal_atomic_percent": {"Hf": 20.84, "La": 1.68, "O": 66.39, "Zr": 11.09}, "how_its_cells_were_made": "The learned potential PET-MAD-S 1.6 cooled 6 melts of about 101 atoms (starting temperature 4300 to 4500 K) at 94 to 290 K/ps, with its pressure corrected to DFT's, to 45% of their starting temperature, and then to 300 K in a few ps. VASP, in r²SCAN+rVV10 without spin, then relaxed each glass's atoms and volume at 0 K. Springs kept the hot anions from pairing. So fast a quench leaves more disorder than a real glass has, and the composition may really crystallise or unmix.", "cell": "Number 3 of 6. One cell's values scatter about the glass's.", "atoms_in_the_cell": {"Hf": 21, "La": 2, "O": 67, "Zr": 11}, "structure": {"method": "A learned potential's quench, last relaxed in r²SCAN+rVV10 by our DFT code.", "cubic_cell_side_angstrom": 10.804, "positions_angstrom": {"Hf": [[6.5, 3.93, 1.67], [10.25, 9.71, 7.14], [5.65, 3.75, 5.48], [2.47, 2.18, 3.9], [1.29, 0.94, 8.66], [10.69, 4.08, 5.7], [0.9, 4.59, 1.97], [5.04, 7.15, 7.75], [3.96, 5.31, 3.21], [8.7, 5.67, 3.69], [2.62, 8.2, 1.92], [2.91, 4.09, 7.1], [3.95, 9.94, 10.15], [6.5, 0.96, 0.25], [9.75, 9.0, 2.18], [1.5, 9.88, 4.94], [6.09, 4.18, 9.08], [8.59, 6.09, 0.54], [7.37, 8.86, 9.49], [9.5, 0.53, 10.37], [1.75, 7.24, 7.42]], "La": [[4.83, 0.59, 7.18], [0.08, 4.26, 9.38]], "O": [[3.05, 1.95, 1.92], [5.45, 4.02, 3.42], [3.99, 7.85, 0.4], [0.58, 10.42, 10.28], [9.11, 9.25, 0.22], [9.98, 0.74, 8.27], [2.06, 4.18, 0.18], [2.5, 8.44, 3.9], [10.14, 4.72, 0.77], [9.77, 3.4, 7.38], [1.54, 0.43, 3.46], [1.07, 5.32, 6.99], [9.42, 5.67, 5.8], [4.53, 4.77, 1.2], [7.19, 7.44, 8.04], [5.29, 6.12, 9.56], [0.96, 0.18, 6.58], [2.44, 1.35, 10.35], [7.46, 4.66, 10.56], [7.19, 2.7, 8.14], [8.28, 3.71, 2.7], [2.33, 6.19, 1.86], [5.29, 9.02, 8.74], [0.46, 2.56, 2.38], [4.85, 0.92, 9.86], [7.72, 8.94, 2.61], [5.97, 1.76, 2.09], [3.33, 5.94, 8.0], [9.56, 2.44, 4.96], [5.89, 9.8, 0.44], [4.02, 3.96, 9.32], [5.83, 2.9, 10.76], [8.32, 1.67, 0.83], [9.7, 6.6, 9.79], [1.73, 3.13, 5.56], [6.08, 5.14, 7.23], [9.25, 8.89, 8.61], [7.1, 5.94, 2.18], [3.43, 10.37, 5.42], [0.04, 2.05, 10.32], [10.08, 9.6, 4.09], [7.88, 0.56, 3.59], [5.74, 7.37, 5.83], [9.5, 6.94, 2.24], [2.44, 4.07, 3.23], [4.52, 2.89, 7.04], [4.62, 7.27, 3.07], [7.61, 0.13, 9.52], [5.14, 9.75, 3.06], [0.57, 8.32, 6.03], [10.6, 4.85, 3.72], [3.01, 10.56, 8.46], [7.15, 7.54, 0.15], [3.42, 8.05, 6.68], [8.6, 10.57, 6.33], [6.72, 1.97, 5.57], [4.33, 1.98, 4.58], [7.19, 4.96, 4.94], [0.71, 8.39, 1.29], [6.08, 10.04, 5.38], [0.97, 8.86, 8.37], [1.64, 6.8, 9.64], [2.8, 10.05, 1.06], [10.19, 0.26, 1.74], [8.15, 7.54, 4.76], [1.75, 2.83, 8.19], [3.91, 4.93, 5.31]], "Zr": [[8.02, 9.57, 4.66], [3.7, 2.74, 0.14], [6.06, 8.17, 1.79], [7.61, 6.38, 6.36], [1.35, 0.84, 1.22], [3.42, 5.85, 10.38], [5.8, 0.8, 3.82], [0.05, 8.27, 10.03], [4.49, 8.67, 4.82], [8.52, 1.9, 6.84], [9.29, 1.94, 2.88]]}}, "density": {"method": "The volume that VASP's r²SCAN+rVV10 gave after the learned potential's quench.", "known_error": "It was 4% from the measured density (root mean square) in 45 oxide glasses and dense films.", "g_per_cm3": 8.03}, "thermal_conductivity": {"method": "Calculated by the harmonic theory of Allen and Feldman, in r²SCAN+rVV10 without spin, by our plane-wave PAW DFT code. That relaxed the cell's atoms again at its volume, to 0.003 eV/Å, and found its force constants by perturbation theory, at 500 eV and Γ. They were interpolated to 4×4×4 wavevectors, with the long-ranged forces of the Born charges. A mode's diffusivity sums its couplings to the others by the heat flux, and we gave that sum's delta function a Gaussian's standard deviation of 1.1 meV, which is four spacings of the lower half of the modes. The modes have Bose–Einstein statistics, and the structure is frozen at every temperature. Anharmonicity, the long free paths of sound waves, any electrons' heat and a film's interfaces are left out.", "known_error": "It usually reads low, and it failed its check on films. For about 55 bulk oxide glasses at room temperature, it gave a median 0.8 of the measured value, and 0.65 to 1.1 for eight in ten. About a quarter of those were measured as diffusivities, which we multiplied by our own heat capacities. For 19 oxide and nitride films the median was 0.8 too, but that range was 0.5 to 1.6, and it predicted the changes between one laboratory's films no better than assuming none. In–Zn and In–Ga–Zn oxides read 0.45 to 0.75, and no oxide of Hf or Zr could be checked. Other temperatures are nearly unchecked, and the cold values can be much lower still, as Si₃N₄'s was at 100 K.", "at_300_k_w_per_m_k": 0.879, "along_x_y_and_z_at_300_k_w_per_m_k": [0.907, 0.868, 0.861], "by_temperature_w_per_m_k": {"100 K": 0.421, "150 K": 0.594, "200 K": 0.723, "250 K": 0.814, "300 K": 0.879, "400 K": 0.958, "500 K": 1.0, "600 K": 1.03}}, "dielectric_response": {"method": "Perturbation theory in r²SCAN+rVV10 by our DFT code, on a shifted 2×2×2 mesh, with the ions' part from the harmonic modes at Γ. One soft mode can dominate that part in a cell.", "known_error": "These weren't themselves checked against measurements. In 356 oxide cells both constants were a median 2% above those of a method in VASP, whose static constant erred by about 25% against measured oxides. That one was 1.6 to 1.8 times too high for five of nine films with much La or Zr, and only 0.4 to 0.6 of the four highest measured constants, those of Nb₂O₅, SrTa₂O₆, LaLuO₃ and a bismuth borate.", "electronic_dielectric_constant": 4.55, "static_dielectric_constant": 28.3, "mean_born_charges_e": {"Hf": 5.05, "La": 4.39, "O": -2.56, "Zr": 5.16}}, "notes_on_the_results": {"remarks": ["1 of the 6 melts showed Bragg peaks at first, and ended amorphous only when cooled again, faster."]}, "run_times": ["r²SCAN+rVV10 relaxation, perturbation theory with a field and Allen–Feldman sums in our DFT code (101 atoms): 870 s on 16 vCPUs (AMD EPYC)."]}